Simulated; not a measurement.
{"formula": "LaPt", "space_group": "Cmcm", "property": "the formation energy and the cohesive energy", "method": {"name": "the RPA on formation and cohesion, starting from the crystal as relaxed in r²SCAN", "program": "VASP 6.6.1", "as_run": ["VASP calculated the energy by the RPA, with exact exchange, on r²SCAN's orbitals, for the structure that r²SCAN relaxed, and moved no atom."], "by_quantity": ["formation energy: RPA"], "in_general": "Exact exchange plus correlation in the random-phase approximation (RPA), on r²SCAN's orbitals, for the relaxed crystal, its elements and most free atoms, without vibrations. It takes metals and magnets. In our tests it missed 41 measured formation enthalpies by 0.05 eV per atom on average, and r²SCAN by 0.07. Twelve light insulators' cohesive energies were 0.1 to 0.4 eV per atom below the measurements in Goldzak et al. (2022). VASP gives the exchange and correlation energies. In a second check, our DFT code repeats them for the crystal and most elements, but no free atom. Our own scripts combine and extrapolate runs with several cutoffs, k-meshes, boxes and frozen cores.", "caveats": ["The error is judged from the changes with the k-mesh and from tests against a second program. It leaves out the RPA's own error.", "The RPA's orbitals, r²SCAN's and not PBEsol's, were chosen here partly because they matched measured energies and volumes slightly better, in tests that may have included this crystal."]}, "notes": ["VASP calculated the energy by the RPA, with exact exchange, on r²SCAN's orbitals, for the structure that r²SCAN relaxed, and moved no atom.", "The error is judged from the changes with the k-mesh and from tests against a second program. It leaves out the RPA's own error. Between two forms of one formula the elements cancel, which usually leaves an error of 0.01 to 0.025 eV per atom. The calculations went as far as 100 k-points for LaPt, with reduced cutoffs on the finest mesh."], "values": {"formation_energy_by_the_RPA_in_eV_per_atom": -1.12, "cohesive_energy_by_the_RPA_in_eV_per_atom": null}, "structure": {"cell": {"a": 3.987, "b": 11.176, "c": 4.541}, "sites": [["La", "4c", 0, 0.1352, 0.25], ["Pt", "4c", 0, 0.4081, 0.25]], "relaxed_in": "r²SCAN", "starting_structure": "a calculated one from the Materials Project"}, "notes_on_the_results": {"notes": ["Formation energy by the RPA: −1.12 ± 0.03 eV per atom, from double hcp La (space group P6_3/mmc) and fcc Pt (space group Fm-3m), whose energies were found beforehand. Solid La and Pt are as r²SCAN+rVV10 relaxed them.", "r²SCAN itself gives a formation energy of −1.274 eV per atom.", "There is no cohesive energy by the RPA, since this set-up has no energy for a free atom of La. r²SCAN itself gives a cohesive energy of 6.08 eV per atom."], "on_the_method": {"uncertainty_of_the_calculation": {"formation energy": "0.03 eV per atom"}}}, "run_times": {"this_calculation": ["Choice of k-meshes: 1 s on 4 vCPUs (Intel Xeon).", "VASP, r²SCAN ground state (4 atoms, 18×18×18 k-mesh): 12 min on 16 vCPUs (Intel Xeon).", "VASP, RPA@r²SCAN total energy with its ground state (4 atoms, 3×3×3 k-mesh, 400 eV cutoff, all bands, 267 eV response cutoff): 28 min on 32 vCPUs (AMD EPYC).", "VASP, RPA@r²SCAN total energy at reduced cutoffs with its ground state, 2 runs (4 atoms, 320 eV cutoff, bands to 162 eV, 111 eV response cutoff): 3.0 min (3×3×3 k-mesh) and 3.8 min (48 k-points) on 16 vCPUs (AMD EPYC).", "VASP, RPA@r²SCAN total energy at reduced cutoffs with its ground state (4 atoms, 100 k-points, 320 eV cutoff, bands to 162 eV, 111 eV response cutoff): 19 min on 32 vCPUs (AMD EPYC).", "Together these used 30 vCPU-hours."]}}